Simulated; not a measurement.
{"formula": "Na2BaNb2O7", "space_group": "Imm2", "property": "electric field gradients and quadrupole couplings", "method": {"name": "r²SCAN", "program": "dft", "known_error": "In our tests on 74 crystals, 83 quadrupole couplings of various elements lay typically 10% from the measured ones, and within 25% four times in five, though small ones can be far off."}, "notes": ["The gradients are for atoms at rest. Vzz is the tensor's principal value of largest size. A coupling is the size of eQVzz/h, for the isotope's tabulated quadrupole moment Q (Stone, IAEA, INDC(NDS)-0833, 2021). A site's number counts its element's sites in the structure's order.", "The remaining notes are on the crystal's structure and ground state.", "The gap in r²SCAN is typically 20 to 30% too narrow, by our tests."], "caution": "Some of these results are doubtful; see the notes after them.", "values": {"sites": {"Na": {"Vzz_1e21_V_per_m2": 1.01, "asymmetry": 0.97, "Vzz_axis": "at 76° to its shortest bond (to O)", "isotope": "23Na", "quadrupole_coupling_size_MHz": 2.54, "highest_NQR_line_MHz": 1.46}, "Ba": {"Vzz_1e21_V_per_m2": 2.08, "asymmetry": 0.45, "isotope": "137Ba", "quadrupole_coupling_size_MHz": 11.9, "highest_NQR_line_MHz": 6.14}, "Nb": {"Vzz_1e21_V_per_m2": 11.1, "asymmetry": 0.91, "isotope": "93Nb", "quadrupole_coupling_size_MHz": 85.5, "highest_NQR_line_MHz": 13.3}, "O1": {"Vzz_1e21_V_per_m2": 2.26, "asymmetry": 0.95, "isotope": "17O", "quadrupole_coupling_size_MHz": 1.4, "highest_NQR_line_MHz": 0.373}, "O2": {"Vzz_1e21_V_per_m2": 3.04, "asymmetry": 0.81, "isotope": "17O", "quadrupole_coupling_size_MHz": 1.88, "highest_NQR_line_MHz": 0.513}, "O3": {"Vzz_1e21_V_per_m2": -1.65, "asymmetry": 0.09, "isotope": "17O", "quadrupole_coupling_size_MHz": 1.02, "highest_NQR_line_MHz": 0.306}, "O4": {"Vzz_1e21_V_per_m2": 1.66, "asymmetry": 0.75, "isotope": "17O", "quadrupole_coupling_size_MHz": 1.03, "highest_NQR_line_MHz": 0.283}}}, "structure": {"cell": {"a": 4.004, "b": 19.304, "c": 4.231}, "sites": [["Na", "4d", 0, 0.2591, 0], ["Ba", "2a", 0, 0, 0.4724], ["Nb", "4d", 0, 0.3914, 0.4549], ["O", "2b", 0, 0.5, 0.5113], ["O", "4d", 0, 0.0997, -0.0009], ["O", "4d", 0, 0.296, 0.5035], ["O", "4d", 0, 0.3967, 0.0141]], "relaxed_in": "r²SCAN", "starting_structure": "a calculated one from the Alexandria database"}, "ground_state": {"method": "r²SCAN", "program": "dft", "energy_above_hull_meV_per_atom": 30, "magnetic_order": "none"}, "notes_on_the_results": {"notes": ["Where the asymmetry is near 1, Vzz's sign and axis say little."]}, "run_times": {"this_property": ["r²SCAN single point with electric field gradients (12 atoms, 243 k-points): 30 s on 4 vCPUs (Intel Xeon)."]}}